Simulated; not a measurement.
{"formula": "SrLa5F17", "space_group": "P1", "property": "Pockels effect", "method": {"name": "r²SCAN perturbation theory for χ⁽²⁾, the Raman tensors, the Born charges and the vibrations at Γ, in a clamped cell at 0 K and at low optical frequency", "program": "The DFT code, with our own scripts for combining those by Veithen, Gonze and Ghosez's formula", "known_error": "In our tests on ten bulk crystals with gaps over 1.5 eV in r²SCAN, a main entry was typically 16% from the measured one and 0.6 to 1.3 times it, but three or four times off against films of AlN and GaN, and other entries were rougher."}, "notes": ["r is in Voigt's notation, with x along a and z along c. Symmetry gives the entries that aren't listed, and all change sign in the inverted crystal.", "Each largest value is over all polarisations of the light and directions of the field. The field's sense, which isn't given, is the one that makes r positive, and its parts' signs follow that.", "A field E changes the refractive index n by −n³rE/2.", "The electrons' and the ions' parts are given for the six largest entries only.", "The remaining notes are on the crystal's structure and ground state.", "The gap of a halide in r²SCAN is typically 25 to 35% too narrow, by our tests."], "caution": "Some of these results are doubtful; see the notes after them.", "values": {"largest_r_pm_per_V": 1.12, "largest_n3r_pm_per_V": 4.74, "largest_n3r_over_the_permittivity_along_the_field_pm_per_V": 0.37, "of_the_largest_r": {"light_polarised": "at θ = 69° from z and φ = −89° from x", "field": "at θ = 27° from z and φ = −34° from x", "electrons_part_pm_per_V": 0.11, "ions_part_pm_per_V": 1.0, "clamped_permittivity_along_the_field": 12.7, "vibrations_that_give_most": [{"frequency_cm-1": 149, "part_pm_per_V": 0.35, "kinetic_energy": "56% on F and 44% on La"}]}, "r_pm_per_V": {"r23": -0.98, "r41": 0.44, "r42": -0.38, "r51": -0.3, "r43": 0.2, "r32": -0.18, "r11": 0.17, "r21": -0.16, "r52": -0.15, "r12": 0.14, "r53": 0.14, "r22": 0.06, "r63": 0.06, "r31": 0.06, "r33": -0.06, "r13": 0.04, "r62": 0.04, "r61": -0.03}, "electrons_parts_pm_per_V": {"r23": -0.11, "r41": 0.0, "r42": -0.11, "r51": 0.09, "r43": 0.01, "r32": 0.01}, "ions_parts_pm_per_V": {"r23": -0.87, "r41": 0.44, "r42": -0.27, "r51": -0.38, "r43": 0.19, "r32": -0.2}, "refractive_indices_for_light_polarised": {"at θ = 62° from z and φ = −93° from x": 1.619, "at θ = 34° from z and φ = 125° from x": 1.622, "at θ = 72° from z and φ = 6° from x": 1.628}}, "structure": {"cell": {"a": 7.118, "b": 7.215, "c": 7.342, "alpha": 89.28, "beta": 89.6, "gamma": 60.61}, "sites": [["Sr", "1a", 0.0011, 0.009, -0.0025], ["La", "1a", 0.3438, 0.3278, 0.0323], ["La", "1a", 0.3442, 0.0101, 0.5267], ["La", "1a", 0.6478, 0.3584, 0.5311], ["La", "1a", 0.6794, 0.6729, 0.0323], ["La", "1a", 0.9943, 0.6639, 0.5312], ["F", "1a", 0.0257, 1.0074, 0.6452], ["F", "1a", 0.0276, 0.6378, 0.2016], ["F", "1a", 0.2601, 1.0301, 0.2131], ["F", "1a", 0.299, 0.3774, 0.6947], ["F", "1a", 0.3167, 0.6861, 0.4738], ["F", "1a", 0.3693, 0.3096, 0.3607], ["F", "1a", 0.3497, 0.6587, 0.9999], ["F", "1a", 0.383, 0.0038, 0.8597], ["F", "1a", 0.6571, 0.646, 0.6958], ["F", "1a", 0.6643, 0.0032, 0.1074], ["F", "1a", 0.7062, 0.3468, 0.2072], ["F", "1a", 0.6618, 0.2883, 0.8516], ["F", "1a", 0.6568, 0.7094, 0.3614], ["F", "1a", 0.6809, 0.009, 0.5483], ["F", "1a", 0.9437, 0.7316, 0.8485], ["F", "1a", 0.9955, 0.3384, 0.4886], ["F", "1a", 1.0035, 0.3519, -0.0401]], "relaxed_in": "r²SCAN", "starting_structure": "a calculated one from the Materials Project"}, "ground_state": {"method": "r²SCAN", "program": "dft", "energy_above_hull_meV_per_atom": 28, "magnetic_order": "none"}, "notes_on_the_results": {"notes": ["The electrons' response keeps r²SCAN's own gap, which is about 7.0 eV on its k-mesh, though a mesh can miss the band edges. The cell is clamped, as above its acoustic resonances, so the part that a piezoelectric strain adds is left out.", "With the force constants stiffer by an assumed error of 0.06 eV/Å², the largest r would be about 1.01 pm/V. With them as much softer, it could change far more.", "The product n³r is largest for about the same light and field as r.", "The ratio of n³r to the clamped permittivity along the field is largest for about the same light and field as r.", "The remaining notes are on the crystal's structure and ground state.", "The crystal's relaxation moved far from the starting structure."]}, "run_times": {"this_property": ["r²SCAN DFPT Raman tensors and χ⁽²⁾ with their ground state (23 atoms, 3×3×3 k-mesh, further k-points of its own for the field's response): 77 s on 16 vCPUs (AMD EPYC).", "r²SCAN DFPT Γ-point phonons, permittivity and Born charges with their ground state (23 atoms, 48 k-points, further k-points of its own for the field's response): 89 s on 16 vCPUs (AMD EPYC).", "Together these used 44 vCPU-minutes."]}}